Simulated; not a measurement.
{"formula": "CdBe4Te5", "space_group": "I-4m2", "property": "infrared spectrum", "method": {"name": "r²SCAN+rVV10, from the harmonic vibrations at Γ and the Born charges, with the response to a field in r²SCAN", "program": "dft", "known_error": "In our tests of r²SCAN on 200 measured infrared and Raman lines of 41 crystals, half of the frequencies were within 1.6% and nine in ten within 7%, soft ones worst, but no intensity was compared with a measurement."}, "notes": ["By symmetry, the optical modes are 4A1, seen in Raman spectra alone; and 5B2 + 9E, seen in both Raman and infrared spectra.", "Only a few kinds of bond are examined in naming a mode's motion, so it may also stretch others.", "The lines are at their harmonic, transverse frequencies. Stability away from Γ wasn't calculated. Intensities are areas, averaged over directions and for a mole of the formula as it's written. A relative one has the largest as 100, and is null where symmetry forbids the line. Brackets give the direction of the field that is absorbed. Only the main shares of the kinetic energy are given.", "The values leave out spin–orbit coupling.", "The remaining notes are on the crystal's structure and ground state.", "The gap in r²SCAN+rVV10 is typically 20 to 30% too narrow, by our tests.", "With spin–orbit coupling a gap in r²SCAN+rVV10 is usually too narrow, so it needn't be nearer the real one than the gap without."], "structure": {"cell": {"a": 4.074, "c": 29.612}, "sites": [["Cd", "2a", 0, 0, 0], ["Be", "4e", 0, 0, 0.2033], ["Be", "4e", 0, 0, 0.3905], ["Te", "2c", 0, 0.5, 0.25], ["Te", "4f", 0, 0.5, 0.0637], ["Te", "4f", 0, 0.5, 0.6565]], "relaxed_in": "r²SCAN+rVV10", "starting_structure": "a calculated one, made by putting other elements into a structure from the Materials Project or the Crystallography Open Database and relaxing it with the learned potential PET-OMat"}, "values": {"infrared_active_lines": 14, "strongest_line_cm-1": 438, "its_intensity_km_per_mol": 2057, "total_intensity_km_per_mol": 3379, "highest_polar_longitudinal_frequency_cm-1": 504, "lines": [{"frequency_cm-1": 40, "symmetry": "E (⊥ c)", "relative_intensity": 0, "raman_active": true, "kinetic_energy": "Te 61%, Cd 37%"}, {"frequency_cm-1": 60, "symmetry": "E (⊥ c)", "relative_intensity": 0, "raman_active": true, "kinetic_energy": "Te 89%"}, {"frequency_cm-1": 81, "symmetry": "E (⊥ c)", "relative_intensity": 0, "raman_active": true, "kinetic_energy": "Te 92%"}, {"frequency_cm-1": 86, "symmetry": "B2 (∥ c)", "relative_intensity": 0, "raman_active": true, "kinetic_energy": "Te 75%, Cd 23%"}, {"frequency_cm-1": 93, "symmetry": "A1", "relative_intensity": null, "raman_active": true, "kinetic_energy": "Te 96%"}, {"frequency_cm-1": 97, "symmetry": "E (⊥ c)", "relative_intensity": 0, "raman_active": true, "kinetic_energy": "Te 95%"}, {"frequency_cm-1": 147, "symmetry": "B2 (∥ c)", "relative_intensity": 0, "raman_active": true, "kinetic_energy": "Te 92%"}, {"frequency_cm-1": 148, "symmetry": "E (⊥ c)", "relative_intensity": 3, "raman_active": true, "kinetic_energy": "Te 60%, Cd 40%"}, {"frequency_cm-1": 148, "symmetry": "A1", "relative_intensity": null, "raman_active": true, "kinetic_energy": "Te 99%"}, {"frequency_cm-1": 186, "symmetry": "B2 (∥ c)", "relative_intensity": 4, "raman_active": true, "kinetic_energy": "Cd 56%, Te 44%"}, {"frequency_cm-1": 396, "symmetry": "E (⊥ c)", "relative_intensity": 6, "raman_active": true, "kinetic_energy": "Be 94%", "motion": "stretches Be–Te"}, {"frequency_cm-1": 409, "symmetry": "E (⊥ c)", "relative_intensity": 2, "raman_active": true, "kinetic_energy": "Be 95%", "motion": "stretches Be–Te"}, {"frequency_cm-1": 424, "symmetry": "E (⊥ c)", "relative_intensity": 3, "raman_active": true, "kinetic_energy": "Be 94%", "motion": "stretches Be–Te"}, {"frequency_cm-1": 438, "symmetry": "E (⊥ c)", "relative_intensity": 100, "raman_active": true, "kinetic_energy": "Be 94%", "motion": "stretches Be–Te"}, {"frequency_cm-1": 456, "symmetry": "B2 (∥ c)", "relative_intensity": 46, "raman_active": true, "kinetic_energy": "Be 94%", "motion": "stretches Be–Te"}, {"frequency_cm-1": 491, "symmetry": "A1", "relative_intensity": null, "raman_active": true, "kinetic_energy": "Be 96%", "motion": "stretches Be–Te"}, {"frequency_cm-1": 504, "symmetry": "B2 (∥ c)", "relative_intensity": 0, "raman_active": true, "kinetic_energy": "Be 98%", "motion": "stretches Be–Te"}, {"frequency_cm-1": 518, "symmetry": "A1", "relative_intensity": null, "raman_active": true, "kinetic_energy": "Be 99%", "motion": "stretches Be–Te"}]}, "ground_state": {"method": "r²SCAN+rVV10", "program": "dft", "energy_above_hull_meV_per_atom": 34, "magnetic_order": "none"}, "notes_on_the_results": {"notes": ["The Born charges, as means over directions and each element's atoms, are 2.04 for Cd, 1.51 for Be and −1.61 for Te."]}, "run_times": {"this_property": ["r²SCAN+rVV10 finite-difference Γ-point phonons with their ground state (10 atoms, 81 k-points): 66 s on 16 vCPUs (AMD EPYC).", "r²SCAN DFPT permittivity and Born charges with their ground state (10 atoms, 81 k-points, further k-points of its own for the field's response): 41 s on 16 vCPUs (AMD EPYC).", "Together these used 29 vCPU-minutes."]}}